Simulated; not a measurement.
{"formula": "Ba6Rh2Ag", "space_group": "P-31m", "property": "plasma frequency and Fermi velocity", "method": {"name": "r²SCAN", "program": "The DFT code and BoltzTraP2 26.3.1", "known_error": "In our tests on 28 metals, its plasma frequencies missed the measured ones by 13% in the median and were mostly too high, most of all in the magnets Fe and FeSn, at 1.7 and 2.6 times the measured."}, "notes": ["BoltzTraP2 interpolated the bands from 1116 irreducible k-points. The sums over the Fermi surface are at 300 K, without spin–orbit coupling. The plasma frequency is Drude's, unscreened. All electrons are taken to have one mean free path λ, which isn't calculated. Correlations that make electrons heavier are left out.", "These are the figures of the magnetic order that is given, and can change much with that order."], "caution": "The crystal's structure or ground state is in some doubt; see the notes after the results.", "values": {"plasma_frequency_eV": 2.08, "rms_fermi_velocity_1e5_m_per_s": 3.43, "resistivity_times_mean_free_path_1e-16_ohm_m2": 40.8, "lowest_plasma_frequency_eV": 1.93, "highest_plasma_frequency_eV": 2.35, "resistivity_times_mean_free_path_along_best_axis_1e-16_ohm_m2": 31.1, "resistivity_times_mean_free_path_along_worst_axis_1e-16_ohm_m2": 48.3, "spin_polarisation_of_current_percent": -12}, "structure": {"cell": {"a": 7.803, "c": 7.649}, "sites": [["Ba", "6k", 0.3513, 0, 0.2239], ["Rh", "2c", "1/3", "2/3", 0], ["Ag", "1b", 0, 0, 0.5]], "relaxed_in": "r²SCAN", "starting_structure": "a calculated one from the Alexandria database"}, "ground_state": {"method": "r²SCAN", "program": "dft", "energy_above_hull_meV_per_atom": 21, "magnetic_order": "ferromagnetic", "kind_of_order_is_decided_in_this_method": false}, "notes_on_the_results": {"notes": ["The plasma frequency is 1.93 eV in the ab plane and 2.35 along c, with a root mean square of 2.08.", "The resistivity times λ is 48.3 × 10⁻¹⁶ Ω m² in the ab plane and 31.1 along c, with a harmonic mean of 40.8.", "The mean plasma frequency is 1.38 eV for the majority spin and 1.56 eV for the minority spin, which add in squares. In these sums the two spins have 0.22 and 0.41 states per eV and atom, with root-mean-square velocities of 3.87 and 3.18 × 10⁵ m/s. With one relaxation time, the current's spin polarisation is 12%, in favour of the minority spin.", "The remaining notes are on the crystal's structure and ground state.", "The magnetic order is undecided, since no order with opposed spins was tried. DFT often gives a metal weak moments that the real one lacks, so this one's may not be real."]}, "run_times": {"this_property": ["r²SCAN single point with band energies, 8 runs (9 atoms, 7×7×7 k-mesh, spin-polarised): from 43 s (bands at 34 k-points) to 76 s (bands at 558 k-points) on 16 vCPUs (AMD EPYC), summing to 9.3 min.", "BoltzTraP2, band interpolation and Boltzmann transport, 4 runs (9 atoms, 11 bands): from 2 s (88 irreducible k-points) to 11 s (1,116 irreducible k-points) on 4 vCPUs (Intel Xeon), summing to 20 s.", "Together these used 2.5 vCPU-hours."]}}